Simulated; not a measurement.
{"formula": "YHfNi2As2", "space_group": "P6_3/mmc", "property": "orbital make-up of the electronic states", "method": {"name": "r²SCAN, with Löwdin's projections of the states", "program": "our DFT code", "known_error": "In our tests on 61 crystals, our DFT code and VASP agreed within 0.05 eV on a centre and 1 point on a share nine times in ten, but another choice of orbitals often changes a share by 10 to 60% of itself, and typically moves a centre by 0.1 eV, or by 0.3 for an early metal's d and 0.7 for a metal's p."}, "notes": ["Our DFT code projects the states on free atoms' orbitals, made orthogonal by Löwdin's method, and our own script averages over energy, so counts and shares are approximate.", "A shell's centre is the mean energy of the middle 80% of its filled states, over all its element's atoms, and its marks are the means around their 10% and 90% points. Its count includes its share of the bonds, so a formally empty shell has one too.", "Energies are from the Fermi level, and states are counted down to −12 eV, or −17 for Y 4d, Hf 5d, As 4s and As 4p. A shell may have gaps between its marks, so its centre is a mean and needn't be a level. Weight in a distant band can pull a mark far out, and the centre too.", "Densities of states are of both spins, and are converged to about 5%, except beside narrow peaks and in dips. Those at the Fermi level are averaged over about 0.1 eV, so beside a steep edge they take in its tail.", "The rest of the states lies in shells that aren't named, such as most elements' outer s, or in no orbital, as between the atoms. Most metals' empty p shells aren't projected on, so their neighbours' counts and shares take in part of that weight.", "The d shell of Y is wide enough to take in part of the neighbours' states, so its weight in the filled states and at the Fermi level can be too high.", "These states are calculated without spin–orbit coupling, which would split Hf 5d."], "structure": {"cell": {"a": 3.959, "c": 14.895}, "sites": [["Y", "2a", 0, 0, 0], ["Hf", "2b", 0, 0, 0.25], ["Ni", "4f", "1/3", "2/3", 0.1587], ["As", "4f", "1/3", "2/3", 0.6229]], "relaxed_in": "r²SCAN", "starting_structure": "a calculated one from the Open Quantum Materials Database"}, "values": {"filled_shells": {"Y 4d": {"electrons_per_atom": 2.2, "centre_eV": null, "lower_mark_eV": null, "upper_mark_eV": -0.6}, "Hf 5d": {"electrons_per_atom": 3.1, "centre_eV": -3.02, "lower_mark_eV": null, "upper_mark_eV": -0.6}, "Ni 3d": {"electrons_per_atom": 8.9, "centre_eV": -2.17, "lower_mark_eV": -3.9, "upper_mark_eV": -1.0}, "As 4s": {"electrons_per_atom": 1.5, "centre_eV": -11.99, "lower_mark_eV": -12.6, "upper_mark_eV": -9.1}, "As 4p": {"electrons_per_atom": 3.9, "centre_eV": -4.06, "lower_mark_eV": -6.0, "upper_mark_eV": -1.2}}, "states_at_the_fermi_level_per_eV_per_atom": 0.39, "mean_states_per_eV_per_atom_in_ranges_from_the_fermi_level": {"−1.5 to 0 eV": 0.78, "−0.3 to 0 eV": 0.41, "0 to 0.3 eV": 0.39, "0 to 1.5 eV": 0.3}, "shares_at_the_fermi_level_percent": {"Ni 3d": 38, "Hf 5d": 25, "As 4p": 15, "Y 4d": 14, "the rest": 8}, "states_at_the_fermi_level_per_eV_per_atom_of_its_element": {"Y 4d": 0.33, "Hf 5d": 0.58, "Ni 3d": 0.44, "As 4s": 0.005, "As 4p": 0.17}}, "ground_state": {"method": "r²SCAN", "program": "our DFT code", "energy_above_hull_meV_per_atom": 0, "magnetic_order": "none"}, "notes_on_the_results": {"notes": ["Part of Y 4d lies far down, among the s bands, which pull its lower mark down to −9.1 eV, and can pull its centre too, which comes out at −2.93 eV, so neither is given as a value.", "Part of Hf 5d lies far down, among the s bands, which pull its lower mark down to −7.6 eV, so that isn't given as a value.", "Within 1.5 eV of the Fermi level the density of states, per eV and atom and averaged over about 0.1 eV, is highest (1.48) at −1.35 eV. It stays above half of that from −2.73 to −0.98 eV, which reaches beyond those 1.5 eV. Within 1.5 eV of the Fermi level it is lowest (0.069) at +0.60 eV."]}, "run_times": {"this_property": ["Our DFT code, r²SCAN single point with density of states (12 atoms, 300 k-points, 1,805-point k-mesh for the density of states): 22 s on 16 vCPUs (AMD EPYC)."]}}